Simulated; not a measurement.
{"formula": "YNi4Cd", "space_group": "F-43m", "property": "electric field gradients and quadrupole couplings", "method": {"name": "r²SCAN", "program": "our DFT code", "known_error": "In our tests on 74 crystals, none a known magnet or with a U, 83 quadrupole couplings lay typically 10% from the measured ones, but small ones can be far off, and in four salts with nearly degenerate d orbitals Fe's Mössbauer splittings were mostly 1.6 to 3 times too large."}, "notes": ["The gradients are for atoms at rest. Vzz is the tensor's principal value of largest size. A coupling is the size of eQVzz/h, for the isotope's tabulated quadrupole moment Q (Stone, IAEA, INDC(NDS)-0833, 2021).", "The gradient at Ni is less sure than the known error says. In our repeats of gradients over 0.3 × 10²¹ V/m² that passed our other checks, our DFT code's and VASP's sizes differed by over a quarter at 17 of 48 sites of Ni and 12 of 44 of Ir, against 4% of all others.", "The gradients are those of the magnetic state, whose order, uneven filling of the orbitals or slight distortion can give a site a gradient or an asymmetry that the structure's symmetry forbids. Where it makes a site's atoms differ, the largest is given. An NQR line leaves out the hyperfine field of that order, which would split it."], "caution": "The crystal's structure or ground state is in some doubt; see the notes after the results.", "values": {"sites": {"Y": {"Vzz_1e21_V_per_m2": 0.0}, "Ni": {"Vzz_1e21_V_per_m2": -1.57, "asymmetry": 0.0, "Vzz_axis": "along ⟨111⟩", "isotope": "61Ni", "quadrupole_coupling_size_MHz": 6.14, "highest_NQR_line_MHz": 3.07}, "Cd": {"Vzz_1e21_V_per_m2": 0.0}}}, "structure": {"cell": {"a": 6.97}, "sites": [["Y", "4a", 0, 0, 0], ["Ni", "16e", 0.6238, 0.6238, 0.6238], ["Cd", "4c", 0.25, 0.25, 0.25]], "relaxed_in": "r²SCAN", "starting_structure": "a calculated one from the Open Quantum Materials Database"}, "ground_state": {"method": "r²SCAN", "program": "our DFT code", "energy_above_hull_meV_per_atom": 0, "magnetic_order": "ferromagnetic", "kind_of_order_is_decided_in_this_method": false}, "notes_on_the_results": {"notes": ["Among the atoms of Ni, Vzz lies along 4 different directions.", "By Löwdin's projections, Ni's d orbitals hold 8.91 electrons, and dxy + dx²−y² − (dxz + dyz)/2 − dz² is +0.14, with z along the axis of Vzz. These counts move charge from anions to cations, so they compare only between sites with like neighbours, and to about 0.03 electron. A positive imbalance makes Vzz more positive, but uneven p orbitals, which aren't counted, often outweigh it.", "The remaining notes are on the crystal's structure and ground state.", "The magnetic order is undecided, since the lowest states are too close to rank with confidence. DFT often gives a metal weak moments that the real one lacks, so this one's may not be real."]}, "run_times": {"this_property": ["Our DFT code, r²SCAN single point with electric field gradients (6 atoms, 17×17×17 k-mesh, spin-polarised): 43 s on 16 vCPUs (AMD EPYC).", "Our DFT code, r²SCAN single point with electric field gradients (6 atoms, 13×13×13 k-mesh, spin-polarised): 71 s on 4 vCPUs (AMD EPYC).", "Our DFT code, r²SCAN single point (6 atoms, 1,024 k-points, spin-polarised): 40 s on 4 vCPUs (AMD EPYC).", "Together these used 19 vCPU-minutes."]}}